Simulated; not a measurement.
{"series": "Permittivity and gap: perovskite BaZrO₃ with 1 M for Ba and 1 Na for Ba in 8 formula units, in the lowest arrangement found, stress-free", "what_changes": "M", "about": "These values are gathered from the members' own records, and the series may have further members that aren't given here. A pair of members is compared in the methods that have both. The methods disagree on it if two put it in opposite orders, each by more than any stated margin, and it's otherwise too close to tell if one is within that margin. Signs are counted likewise. A percentage is null where the mean size is within the margin. Agreement between methods doesn't show that they're right.", "quantities": [{"quantity": "1000 over the mean static permittivity", "methods_and_checks": ["DFT in VASP at 0 K, in small ordered cells, from structures that the learned potential PET-MAD proposed. Each functional has its own relaxations. A ferroelectric cell's permittivity is that of one frozen domain. So a dopant or strain that makes it more polar can lower it here, and yet raise it at room temperature, by bringing the Curie point nearer. No such permittivity has a check against measurements. Of the checks against measurements that bear on such cells, r²SCAN+rVV10 passed 2 and missed 1, as the members' records say. It missed the check of changes with doping and alloying. A doped cell is one arrangement in one shape of cell, either of which can decide the sign of a change."], "members": [{"member": "Bi", "note": "By formal charges, its ions' shifts give a polarisation in µC/cm² of 14.8 in r²SCAN+rVV10, 15.6 in PBEsol and 14.3 in the LDA. Its own record lists a doubt.", "r²SCAN+rVV10": 22.9, "PBEsol": 19.3, "LDA": 22.4}, {"member": "La", "r²SCAN+rVV10": 19.1, "PBEsol": 17.3, "LDA": 21.5}], "agreement": {"margin": 0.4, "all methods": {"on_each_member's_sign": {"agree": 2, "disagree": 0}, "on_each_pair's_order": {"agree": 1, "disagree": 0}}, "PBEsol against r²SCAN+rVV10": {"on_each_member's_sign": {"agree": 2, "disagree": 0}, "on_each_pair's_order": {"agree": 1, "disagree": 0}, "mean_difference": -2.7, "mean_absolute_difference_as_percent_of_the_mean_size": 12.9, "mean_absolute_difference_in_changes_between_members_as_percent_of_their_mean_size": 47.4}, "LDA against r²SCAN+rVV10": {"on_each_member's_sign": {"agree": 2, "disagree": 0}, "on_each_pair's_order": {"agree": 1, "disagree": 0}, "mean_difference": 0.95, "mean_absolute_difference_as_percent_of_the_mean_size": 6.9, "mean_absolute_difference_in_changes_between_members_as_percent_of_their_mean_size": 76.3}}}, {"quantity": "the permittivity between fields of ±1 MV/cm along the most polarisable axis", "methods_and_checks": ["DFT in VASP at 0 K, in small ordered cells, from structures that the learned potential PET-MAD proposed. Each functional has its own relaxations. For such cells it has no check against measurements. A doped cell is one arrangement in one shape of cell, either of which can decide the sign of a change."], "members": [{"member": "Bi", "note": "Its own record lists a doubt.", "r²SCAN+rVV10": 48.4, "PBEsol": 59.2, "LDA": 48.5}, {"member": "La", "r²SCAN+rVV10": 62.2, "PBEsol": 69.8, "LDA": 49.4}], "agreement": {"margin": 1.5, "all methods": {"on_each_member's_sign": {"agree": 2, "disagree": 0}, "on_each_pair's_order": {"agree": 0, "disagree": 0, "too_close_to_tell": 1}}, "PBEsol against r²SCAN+rVV10": {"on_each_member's_sign": {"agree": 2, "disagree": 0}, "on_each_pair's_order": {"agree": 1, "disagree": 0}, "mean_difference": 9.2, "mean_absolute_difference_as_percent_of_the_mean_size": 16.6, "mean_absolute_difference_in_changes_between_members_as_percent_of_their_mean_size": 23.2}, "LDA against r²SCAN+rVV10": {"on_each_member's_sign": {"agree": 2, "disagree": 0}, "on_each_pair's_order": {"agree": 0, "disagree": 0, "too_close_to_tell": 1}, "mean_difference": -6.35, "mean_absolute_difference_as_percent_of_the_mean_size": 11.7, "mean_absolute_difference_in_changes_between_members_as_percent_of_their_mean_size": 93.5}}}, {"quantity": "the gap, in eV", "methods_and_checks": ["DFT in VASP at 0 K, in small ordered cells, from structures that the learned potential PET-MAD proposed. Each functional has its own relaxations, but for the hybrids and any G₀W₀, which are on the r²SCAN+rVV10 structures. Of the checks against measurements that bear on such cells, HSE06 passed 1 and missed none, as the members' records say. A doped cell is one arrangement in one shape of cell, either of which can decide the sign of a change."], "members": [{"member": "Bi", "note": "Its own record lists a doubt.", "r²SCAN+rVV10": 3.83, "PBEsol": 3.31, "LDA": 3.34, "HSE06": 4.85, "dielectric-dependent hybrid": 5.16}, {"member": "La", "r²SCAN+rVV10": 3.94, "PBEsol": 3.41, "LDA": 3.44, "HSE06": 4.97, "dielectric-dependent hybrid": 5.29}], "agreement": {"margin": 0.02, "all methods": {"on_each_member's_sign": {"agree": 2, "disagree": 0}, "on_each_pair's_order": {"agree": 1, "disagree": 0}}, "PBEsol against r²SCAN+rVV10": {"on_each_member's_sign": {"agree": 2, "disagree": 0}, "on_each_pair's_order": {"agree": 1, "disagree": 0}, "mean_difference": -0.525, "mean_absolute_difference_as_percent_of_the_mean_size": 13.5, "mean_absolute_difference_in_changes_between_members_as_percent_of_their_mean_size": 9.1}, "LDA against r²SCAN+rVV10": {"on_each_member's_sign": {"agree": 2, "disagree": 0}, "on_each_pair's_order": {"agree": 1, "disagree": 0}, "mean_difference": -0.495, "mean_absolute_difference_as_percent_of_the_mean_size": 12.7, "mean_absolute_difference_in_changes_between_members_as_percent_of_their_mean_size": 9.1}, "HSE06 against r²SCAN+rVV10": {"on_each_member's_sign": {"agree": 2, "disagree": 0}, "on_each_pair's_order": {"agree": 1, "disagree": 0}, "mean_difference": 1.02, "mean_absolute_difference_as_percent_of_the_mean_size": 26.4, "mean_absolute_difference_in_changes_between_members_as_percent_of_their_mean_size": 9.1}, "dielectric-dependent hybrid against r²SCAN+rVV10": {"on_each_member's_sign": {"agree": 2, "disagree": 0}, "on_each_pair's_order": {"agree": 1, "disagree": 0}, "mean_difference": 1.34, "mean_absolute_difference_as_percent_of_the_mean_size": 34.5, "mean_absolute_difference_in_changes_between_members_as_percent_of_their_mean_size": 18.2}}}]}